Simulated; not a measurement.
{"formula": "AgMgGaSe3", "space_group": "Cm", "property": "effective masses", "method": {"name": "r²SCAN+rVV10 without spin–orbit coupling or phonons, as the bare bands' conductivity masses, averaged over each edge's carriers at 300 K", "program": "The DFT code and BoltzTraP2 26.3.1"}, "notes": ["A carrier's mass is the harmonic mean over directions.", "The distance to the next band is the least at one k-point, among the states within 0.1 eV of the edge.", "Coordinates of k are in the reciprocal axes of the conventional cell.", "The remaining notes are on the crystal's structure and ground state.", "r²SCAN+rVV10 puts Cu's and Ag's filled d levels too high, so such a compound's gap is typically 0.6 to 1.1 eV too narrow, and can close."], "caution": "Some of these results are doubtful; see the notes after them.", "values": {"electron_mass_mₑ": 0.16, "electron_masses_by_direction_mₑ": {"along b": 0.12, "at 24° from c": 0.18, "at 24° from the normal to the bc plane": 0.21}, "electron_density_of_states_mass_mₑ": 0.15, "effective_density_of_conduction_states_at_300_K_per_cm3": 1.5e+18, "conduction_bottom_at": "Γ", "distance_to_the_next_conduction_band_eV": 1.95, "hole_mass_mₑ": 0.81, "hole_masses_by_direction_mₑ": {"along b": 0.31, "at 10° from c": 2.7, "at 10° from the normal to the bc plane": 8.1}, "hole_density_of_states_mass_mₑ": 1.9, "effective_density_of_valence_states_at_300_K_per_cm3": 6.3e+19, "valence_top_at": "zone-boundary point k = (1, 0, 0)", "distance_to_the_next_valence_band_eV": 0.6}, "structure": {"cell": {"a": 13.703, "b": 4.054, "c": 6.005, "beta": 115.62}, "sites": [["Ag", "2a", 0, 0, 0], ["Mg", "2a", 0.3277, 0, 0.3174], ["Ga", "2a", 0.6592, 0, 0.6696], ["Se", "2a", 0.1669, 0, 0.4378], ["Se", "2a", 0.4983, 0, 0.7187], ["Se", "2a", 0.8185, 0, 0.0542]], "relaxed_in": "r²SCAN+rVV10", "starting_structure": "a calculated one, made by putting other elements into a structure from the Materials Project or the Crystallography Open Database and relaxing it with the learned potential PET-OMat"}, "ground_state": {"method": "r²SCAN+rVV10", "program": "dft", "energy_above_hull_meV_per_atom": 37, "magnetic_order": "none"}, "notes_on_the_results": {"notes": ["The gap of these bands, 0.74 eV, is well under HSE06's with spin–orbit coupling, 1.30, so a light band's mass is probably too light."], "on_the_method": {"known_error": "These bands' gap is far from HSE06's, which our tests don't cover, and a light band's mass can then be off by a factor of two or more."}}, "run_times": {"this_property": ["r²SCAN+rVV10 single point with band energies (6 atoms, 144 k-points, bands at 102 k-points): 26 s on 4 vCPUs (AMD EPYC).", "r²SCAN+rVV10 single point with band energies, 4 runs (6 atoms, 144 k-points): from 12 s (bands at 253 k-points) to 29 s (bands at 320 k-points) on 16 vCPUs, summing to 82 s.", "BoltzTraP2, band interpolation and Boltzmann transport (6 atoms, 2 bands, 554 irreducible k-points): 5 s on 4 vCPUs (AMD EPYC).", "Together these used 24 vCPU-minutes."]}}